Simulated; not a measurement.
{"property": "core-level binding energies and their shifts (XPS)", "surface": "bare NiSi(010), in the setting Pnma, whose b is the shortest axis", "species": "XeF2 (xenon difluoride), after a reaction on the surface. It is split into Xe (bonded to the surface's Ni) and 2 × F (bonded to the surface's Si). Within the adsorbate 2 Xe–F bonds opened.", "structure_from": "r²SCAN+rVV10 in our DFT code relaxed it, after a search with a learned potential. That search was for the whole adsorbate and met this product on the way, so other products may lie lower, and the barrier to it wasn't calculated. In that functional it lies at -8.28 eV from the clean slab and the free adsorbate.", "series": ["Core levels of the products of the adsorption of fluorinating gases on bare NiSi(010), in the setting Pnma, whose b is the shortest axis, changing the gas", "Core levels of the products of the adsorption of XeF2 on bare silicides and aluminides, changing the compound"], "slab": "The slab was cut from the bulk crystal, with 5 atomic layers. The lowest 2 are held at the bulk's places. Here its cell has 40 Ni, 40 Si, Xe and 2 F in all, on 1.13 nm², which makes 0.89 of the added species per nm². This five-layer slab takes a (1×2) distortion of up to 0.5 Å, which is calculated and not a measured one, and an adsorbate can change it. The clean face is metastable, as a rearranged form of a slab of 80 atoms lies about 0.1 eV lower in r²SCAN+rVV10.", "definition": "A binding energy is the energy that takes one electron out of that atom's core shell, with the other electrons relaxed and the nuclei held, as in the main line of an X-ray photoelectron spectrum (XPS). It counts from the Fermi level. For a shift from a gas, the clean face's work function is added. A shift is this line less the other, so that a positive one is a higher binding energy. Its initial-state part is the change in the depth of the shell's Kohn–Sham level without a hole, and its final-state part is the rest, which is negative where the hole is better screened. Satellites, multiplets and vibrations are left out.", "method": "Plane-wave PAW DFT in VASP 6.6.1, in r²SCAN, RPBE and PBEsol, all on that one structure, with a cutoff of 450 eV, real-space projectors, Gaussian smearing of 0.15 eV, a shifted 3×3 mesh, and the Coulomb kernel cut off across the vacuum. The PAW files are Ni, Si_GW, Xe_GW and F. Each energy is the difference of two self-consistent total energies, with and without the hole (ΔSCF). The hole is spherical and has no spin, and the rest of the core is frozen. The runs have no spin. The electron goes to the Fermi level. Our own classical correction, for a charge and its mirror image with the calculated dipole, takes out the repulsion of the hole's periodic images. Charges are Bader's, from critic2, and count the hole's own. They're only a rough guide to a shift, since a hole makes its atom's basin swell, and the border between two atoms of one element moves easily. So a species' gain of Bader electrons overstates what the hole draws from the slab, most of all where its atom is bonded to the surface. A bond here is a distance within about 0.4 Å of the sum of two covalent radii.", "scale": "The calculation gives only differences, so each functional is made to match one measured line of each element, which no shift depends on: Xe 3d5/2 at 676.7 eV in Xe gas (as given by Schippers et al., 2014); F 1s at 694.31 eV in HF gas (as given by Beach, 1985); Ni 2p3/2 at 852.8 eV from the Fermi level in NiAl (as given by Hsu et al., 1988); Si 2p3/2 at 107.1 eV in SiH4 gas (our estimate from the 107.3 eV that Ozaki et al., 2016 give for Si 2p, which we take for the doublet's centre).", "known_errors": "Our lab check was on faces of metals, clean and with atoms or small molecules. r²SCAN missed 19 measured shifts of the substrate's own top atoms by 0.07 eV on average, or 20% of their mean size (RPBE by 0.06 eV and PBEsol by 0.06 eV), and by 0.1 at most, and had the right sign in 15 of the 15 of 0.2 eV or more. It missed 34 binding energies by 0.20 eV on average, or 0.05% (RPBE by 0.26 eV and PBEsol by 0.27 eV), and by 0.7 at most. In a change of those from one species or surface to another it missed by 0.29 eV, or 23% of the changes' mean size. That met our own marks. It had no case like this one, with such a species on this sort of substrate, so these values' errors may be larger. The scale of Ni is set in a metallic crystal, and carries over to other materials less well. On such scales r²SCAN's binding energies of gases were off from measurements by -0.1 to +0.1 eV for Sn, -1.2 to -0.3 eV for Ti, -1.1 to -0.3 eV for Cr, +0.3 to +0.4 eV for Fe and +0.2 to +0.9 eV for Co (at most 0.3%), and no other element was tested. A distance between such a line and another element's has that error too, and shifts between like compounds should be surer. On the molecules by which we chose the PAW files, r²SCAN's shifts differed on average from those of all-electron PySCF, whose whole core relaxes, by 0.04 eV for Xe (1%; 2 molecules; 0.05 eV in the final-state part alone), 0.03 eV for F (3%; 8 molecules; 0.01 eV in the final-state part alone), 0.08 eV for Ni (8%; 3 molecules; 0.23 eV in the final-state part alone) and 0.18 eV for Si (7%; 6 molecules; 0.11 eV in the final-state part alone). In tests on Al, Cu or Ru, a line moved by 0.02 eV on average and 0.07 at most with the holes twice as far apart, at the same coverage (6 holes, in PBEsol); by 0.01 eV on average and 0.02 at most with a finer k-mesh (6 holes, in PBEsol); by 0.04 eV on average and 0.14 at most with a cutoff of 600 eV and exact projectors (6 holes, in r²SCAN). At the top of a tall species the holes' distance moved one by 0.11 eV. No thicker slab of a metal was tested. No shift of a surface species from a free molecule was checked against measurements, and such a one also has the error of the face's vacuum level. The lines are for this coverage, and include the field of the species in the other cells. In three PBEsol tests outside metals, a quarter of the coverage moved a line by 0.14 to 0.37 eV, or 14 to 27% of the species' change to the vacuum level. A line also depends on its structure: bonds 0.02 Å shorter moved one molecule's Hf 4f by 0.22 eV.", "substrate": {"about": "Its own lines are of a hole in a supercell of 96 atoms of the bulk crystal, at the slab's calculated lattice. The scales' crystals have lattices of their own, so even a pure metal's line can differ a little from the one that sets its scale.", "binding_energy_eV": {"Ni 2p3/2": {"r²SCAN": 853.74, "RPBE": 853.68, "PBEsol": 853.66}, "Si 2p3/2": {"r²SCAN": 99.57, "RPBE": 99.68, "PBEsol": 99.77}}, "clean_face's_work_function_eV": {"r²SCAN": 4.72, "RPBE": 4.54, "PBEsol": 4.73}, "work_function_with_the_species_in_r²SCAN_eV": 4.75}, "lines": [{"line": "Xe 3d5/2", "atom": "Xe1", "which_is": "Xe, bonded to Ni of the surface", "atoms_like_it_with_itself": 1, "bond_lengths_ang": {"surface Ni": [2.91]}, "height_over_the_clean_face's_outermost_heavy_atom_ang": 2.9, "binding_energy_eV": {"r²SCAN": 670.2, "RPBE": 670.23, "PBEsol": 670.12}, "shifts": [{"from": "free XeF2's Xe bonded to 2 F", "eV": {"r²SCAN": -4.7, "RPBE": -4.7, "PBEsol": -4.63}, "initial-state_part_in_r²SCAN_eV": -2.55, "final-state_part_in_r²SCAN_eV": -2.15}], "in_r²SCAN": {"bader_charge_without_and_with_the_hole_e": [0.06, 0.83], "species'_gain_of_bader_electrons_with_the_hole": 0.27, "correction_for_the_hole's_images_already_included_eV": -0.14}}, {"line": "F 1s", "atom": "F2", "which_is": "F, bonded to Si of the surface", "atoms_like_it_with_itself": 2, "bond_lengths_ang": {"surface Si": [1.61]}, "height_over_the_clean_face's_outermost_heavy_atom_ang": 1.5, "binding_energy_eV": {"r²SCAN": 685.06, "RPBE": 684.99, "PBEsol": 685.07}, "shifts": [{"from": "free XeF2's F bonded to Xe", "eV": {"r²SCAN": -1.57, "RPBE": -1.75, "PBEsol": -1.67}, "initial-state_part_in_r²SCAN_eV": 0.23, "final-state_part_in_r²SCAN_eV": -1.8}], "in_r²SCAN": {"bader_charge_without_and_with_the_hole_e": [-0.87, -0.08], "species'_gain_of_bader_electrons_with_the_hole": 0.26, "correction_for_the_hole's_images_already_included_eV": -0.02}}, {"line": "Ni 2p3/2", "atom": "Ni3", "which_is": "surface Ni bonded to 4 Si, and to Xe of the species", "atoms_like_it_with_itself": 1, "bond_lengths_ang": {"Si": [2.21, 2.27, 2.28, 2.35], "species Xe": [2.91]}, "height_over_the_clean_face's_outermost_heavy_atom_ang": 0.1, "binding_energy_eV": {"r²SCAN": 852.86, "RPBE": 852.82, "PBEsol": 852.82}, "shifts": [{"from": "the substrate's own line", "eV": {"r²SCAN": -0.87, "RPBE": -0.85, "PBEsol": -0.85}, "initial-state_part_in_r²SCAN_eV": -0.92, "final-state_part_in_r²SCAN_eV": 0.05}], "in_r²SCAN": {"bader_charge_without_and_with_the_hole_e": [-0.46, -0.06], "correction_for_the_hole's_images_already_included_eV": 0.0}}, {"line": "Si 2p3/2", "atom": "Si4", "which_is": "surface Si bonded to 4 Ni and Si, and to F of the species", "atoms_like_it_with_itself": 2, "bond_lengths_ang": {"Ni": [2.28, 2.39, 2.41, 2.44], "Si": [2.47], "species F": [1.61]}, "height_over_the_clean_face's_outermost_heavy_atom_ang": 0.1, "binding_energy_eV": {"r²SCAN": 100.07, "RPBE": 100.12, "PBEsol": 100.21}, "shifts": [{"from": "the substrate's own line", "eV": {"r²SCAN": 0.5, "RPBE": 0.44, "PBEsol": 0.44}, "initial-state_part_in_r²SCAN_eV": 0.22, "final-state_part_in_r²SCAN_eV": 0.28}], "in_r²SCAN": {"bader_charge_without_and_with_the_hole_e": [1.05, 0.4], "correction_for_the_hole's_images_already_included_eV": 0.0}}], "agreement_of_the_functionals": {"shifts_whose_sign_they_agree_on": 4, "shifts_whose_sign_they_disagree_on": 0, "their_mean_span": "0.08 eV, or 4% of the shifts' mean size"}, "clean_face's_top_atoms'_binding_energies_in_r²SCAN_eV": ["Si bonded to 4 Ni and Si, 0.0 Å deep: 98.99", "Ni bonded to 4 Si, 0.0 Å deep: 852.90", "Si bonded to 5 Ni, 0.0 Å deep: 99.49", "Ni bonded to 5 Si, 0.1 Å deep: 852.82", "Ni bonded to 6 Si, 1.4 Å deep: 853.49", "Si bonded to 6 Ni and Si, 1.7 Å deep: 99.35", "Ni bonded to 6 Si, 2.0 Å deep: 853.55"], "structure": {"about": "In Å, with z along the outward normal. The atoms with lines are numbered, and the rest of the species and the slab's nearest atoms follow.", "cell_ang": [[10.179, 0.0, 0.0], [0.0, 11.095, 0.0], [0.0, 0.0, 20.0]], "atoms": ["Xe1 0.00 0.00 0.00", "F2 2.56 1.75 -1.40", "Ni3 0.48 -0.39 -2.85", "Si4 2.17 1.14 -2.84", "F -0.06 3.23 -1.33", "Si -0.37 3.80 -2.81", "Si 1.43 -1.30 -4.62", "Si -0.95 0.53 -4.35", "Si -0.26 -2.62 -3.02", "Ni 0.61 2.18 -4.32", "Ni 3.04 -1.10 -3.08", "Ni 3.12 2.77 -4.38", "Si 4.04 0.56 -4.35", "Ni -2.04 -1.10 -3.08", "Ni -2.06 5.30 -2.96", "Si 2.20 1.65 -6.15", "Ni 0.49 6.05 -3.08", "Ni 0.52 0.15 -6.19", "Si 4.69 3.88 -3.00", "Ni -1.93 2.76 -4.27", "Si 1.49 4.38 -4.35"]}, "run_times": ["the ground state of a slab in VASP, in PBEsol and then RPBE and then r²SCAN (83 atoms): 2,282 s on 16 vCPUs (AMD EPYC).", "a core hole of a slab in VASP, in PBEsol and then RPBE and then r²SCAN, 4 runs (83 atoms): 1,193 to 2,052 s each on 16 vCPUs (AMD EPYC, Intel Xeon)."]}